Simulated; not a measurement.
{"formula": "Ca2YPt", "space_group": "P4mm", "property": "orbital make-up of the electronic states", "method": {"name": "r²SCAN, with Löwdin's projections of the states", "program": "our DFT code", "known_error": "In our tests on 61 crystals, our DFT code and VASP agreed within 0.05 eV on a centre and 1 point on a share nine times in ten, but another choice of orbitals often changes a share by 10 to 60% of itself, and typically moves a centre by 0.1 eV, or by 0.3 for an early metal's d and 0.7 for a metal's p."}, "notes": ["Our DFT code projects the states on free atoms' orbitals, made orthogonal by Löwdin's method, and our own script averages over energy, so counts and shares are approximate.", "A shell's centre is the mean energy of the middle 80% of its filled states, over all its element's atoms, and its marks are the means around their 10% and 90% points. Its count includes its share of the bonds, so a formally empty shell has one too.", "Energies are from the Fermi level, and states are counted down to −12 eV, or −17 for Y 4d. A shell may have gaps between its marks, so its centre is a mean and needn't be a level. Weight in a distant band can pull a mark far out, and the centre too.", "Densities of states are of both spins, and are converged to about 5%, except beside narrow peaks and in dips. Those at the Fermi level are averaged over about 0.1 eV, so beside a steep edge they take in its tail.", "The rest of the states lies in shells that aren't named, such as most elements' outer s, or in no orbital, as between the atoms. Most metals' empty p shells aren't projected on, so their neighbours' counts and shares take in part of that weight.", "The empty d shell of Ca is projected on for the shares, and not for the counts.", "The d shells of Ca and Y are wide enough to take in part of the neighbours' states, so their weight in the filled states and at the Fermi level can be too high.", "These states are calculated without spin–orbit coupling, which would split Pt 5d."], "structure": {"cell": {"a": 3.583, "c": 9.491}, "sites": [["Ca", "1a", 0, 0, 0], ["Ca", "1b", 0.5, 0.5, 0.3381], ["Y", "1a", 0, 0, 0.6554], ["Pt", "1b", 0.5, 0.5, 0.8054]], "relaxed_in": "r²SCAN", "starting_structure": "a calculated one from the Alexandria database"}, "values": {"filled_shells": {"Y 4d": {"electrons_per_atom": 2.2, "centre_eV": -2.12, "lower_mark_eV": -4.2, "upper_mark_eV": -0.3}, "Pt 5d": {"electrons_per_atom": 9.2, "centre_eV": -3.41, "lower_mark_eV": -4.1, "upper_mark_eV": -2.5}}, "states_at_the_fermi_level_per_eV_per_atom": 0.62, "mean_states_per_eV_per_atom_in_ranges_from_the_fermi_level": {"−1.5 to 0 eV": 0.58, "−0.3 to 0 eV": 0.68, "0 to 0.3 eV": 0.9, "0 to 1.5 eV": 0.99}, "shares_at_the_fermi_level_percent": {"Ca 3d": 37, "Y 4d": 30, "Pt 5d": 6, "the rest": 27}, "states_at_the_fermi_level_per_eV_per_atom_of_its_element": {"Ca 3d": 0.45, "Y 4d": 0.74, "Pt 5d": 0.15}}, "ground_state": {"method": "r²SCAN", "program": "our DFT code", "energy_above_hull_meV_per_atom": 97, "magnetic_order": "none"}, "notes_on_the_results": {"notes": ["Within 1.5 eV of the Fermi level the density of states, per eV and atom and averaged over about 0.1 eV, is highest (1.46) at +1.00 eV. Within 1.5 eV of the Fermi level it is lowest (0.35) at −1.25 eV."]}, "run_times": {"this_property": ["Our DFT code, r²SCAN single point with density of states, 2 runs (4 atoms, 400 k-points, 2,268-point k-mesh for the density of states): 47 to 58 s each on 4 vCPUs (Intel Xeon).", "Of these, the runs added for the analysis of the shells (methods run: r²SCAN) used 3.9 vCPU-minutes.", "Of these, the runs added for the analysis of the Fermi level (methods run: r²SCAN) used 3.1 vCPU-minutes.", "A calculation may also rest on runs that weren't added for it."]}}